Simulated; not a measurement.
{"formula": "La2FeN3", "space_group": "C2/c", "property": "Bader charges", "method": {"name": "r²SCAN, with Bader's analysis of the density", "program": "our DFT code", "known_error": "In our tests on over 100 crystals, our DFT code's and VASP's mean charges of an element differed by 0.01 e in the median, and by about 0.3 e at most, in perchlorates, where our DFT code's match a calculation with all the electrons."}, "notes": ["Sites are numbered by element in the order of the structure's list, and are given only where an element's atoms differ by 0.05 e or more.", "A Bader charge is not an oxidation state: in a salt it's usually smaller, and in an alloy it also counts how the atoms share the space.", "Our own script averages the atoms' charges, and gives any maximum of the density on a bond between two like atoms of a non-metal or metalloid to those atoms.", "The remaining notes are on the crystal's structure and ground state.", "r²SCAN can choose the wrong magnetic order, or give one to a crystal that really has none."], "caution": "The crystal's structure or ground state is in some doubt; see the notes after the results.", "values": {"mean_charges_e": {"La": 1.83, "Fe": 1.23, "N": -1.63}, "charges_of_unlike_sites_e": {"N1": -1.56, "N2": -1.53, "N3": -1.69, "N4": -1.66}, "mean_basin_volumes_Å3": {"La": 19.0, "Fe": 9.7, "N": 14.4}}, "structure": {"cell": {"a": 5.531, "b": 10.993, "c": 12.009, "beta": 93.23}, "sites": [["La", "8f", 0.236, 0.2049, 0.3489], ["La", "8f", 0.241, 0.1047, 0.9283], ["Fe", "8f", 0.2236, 0.5002, 0.8309], ["N", "4e", 0, 0.3972, 0.25], ["N", "4e", 0, 1.0024, 0.25], ["N", "8f", 0.1851, 0.3241, 0.8693], ["N", "8f", 0.2272, 0.0988, 0.5355]], "relaxed_in": "r²SCAN", "starting_structure": "a calculated one from the Alexandria database"}, "ground_state": {"method": "r²SCAN", "program": "our DFT code", "energy_above_hull_meV_per_atom": 0, "magnetic_order": "antiferromagnetic"}, "notes_on_the_results": {"notes": ["The remaining notes are on the crystal's structure and ground state.", "Without a U, the gap in r²SCAN of a compound with moments on an open d shell can be several times too narrow."]}, "run_times": {"this_property": ["Our DFT code, r²SCAN single point with Bader charges (24 atoms, 128 k-points, spin-polarised): 1.8 min on 16 vCPUs (AMD EPYC)."]}}